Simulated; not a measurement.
{"formula": "Ba4HfTi3O12", "space_group": "I4mm", "property": "core-level shift in X-ray photoemission", "of": {"line": "Ba 3d", "reference": "barium, in space group 229"}, "method": {"name": "r²SCAN without spin–orbit coupling, with a core electron taken out of one atom in a supercell of 80 atoms, and the valence electrons relaxed (ΔSCF). Our own script subtracts the reference crystal's result", "program": "VASP 6.6.1, with our DFT code and pydefect 0.10.1 for a charged supercell's images", "known_error": "In our tests on 16 lines of oxides with a gap, 11 shifts were 0.4 to 1.5 eV above the measured ones, by 1.1 on average, and the others, which were Ti's and those of the narrow-gap Bi₂O₂Se, were up to 0.8 below them."}, "notes": ["The hole leaves the supercell charged. The screening part includes a correction of +0.39 eV for its periodic images, with the electrons' permittivity of 5.0 to 5.4 that our DFT code gives in r²SCAN.", "Counted from the valence band's top, as the known error's measurements of such crystals are too, a shift tells as much of that top as of the atom's charge. Counted from the Fermi level, as most spectra are, the line would lie higher by up to that top's real distance from the conduction band. The top is r²SCAN's, whose error differs between kinds of state, so a small shift between two crystals with unlike tops may be the functional's.", "A positive shift is a higher binding energy than the reference's. The initial-state part is from the level's depth in the ground state, and the screening part is positive where the hole is screened less well than in the reference. Satellites, vibrations and surfaces are left out.", "The level's depth is from the crystal's own cell, and the screening part from two runs of the supercell with the same settings, with the hole and without. There the hole's atom is a species of its own, and the others may have softer PAW files.", "The reference was calculated at its measured structure.", "The remaining notes are on the crystal's structure and ground state.", "The gap in r²SCAN is typically 20 to 30% too narrow, by our tests."], "values": {"binding_energy_from_the_valence_band_top_eV": 777.49, "binding_energy_shift_eV": -3.01, "initial_state_part_eV": -4.76, "screening_part_eV": 1.75, "counted_from": "the valence band's top", "reference_counted_from": "the Fermi level"}, "structure": {"cell": {"a": 8.061, "c": 8.185}, "sites": [["Ba", "8c", 0.2493, 0.2493, 0], ["Hf", "2a", 0, 0, 0.2527], ["Ti", "2a", 0, 0, 0.7507], ["Ti", "4b", 0, 0.5, 0.2377], ["O", "2a", 0, 0, 0.0001], ["O", "2a", 0, 0, 0.5129], ["O", "4b", 0, 0.5, 0.0154], ["O", "8d", 0.2496, 0, 0.7557], ["O", "8d", 0.2574, 0, 0.2584]], "relaxed_in": "r²SCAN", "starting_structure": "an ordered model of a disordered alloy, made by putting other elements into a structure from the Materials Project or the Crystallography Open Database and relaxing it with the learned potential PET-OMat"}, "ground_state": {"method": "r²SCAN", "program": "our DFT code", "energy_above_hull_meV_per_atom": 8, "magnetic_order": "none"}, "run_times": {"this_property": ["Our DFT code, r²SCAN DFPT permittivity and Born charges with their ground state (20 atoms, 4×4×4 k-mesh, further k-points of its own for the field's response): 19 s on 16 vCPUs (AMD EPYC).", "pydefect, image-charge correction: 2 s on 4 vCPUs (AMD EPYC).", "Its runs, timed or not, include those on its reference."]}}